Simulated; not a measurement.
{"material": "amorphous Nb₀.₇Y₀.₃O₁.₃₄N₀.₅₇ on Si", "family": "amorphous insulators on silicon, germanium and other cubic channels", "design": {"channel": "Si", "host": "Nb", "guest": "Y", "share": 0.3, "nitrogen": 0.3}, "what": "one cell of amorphous Nb₀.₇Y₀.₃O₁.₃₄N₀.₅₇", "formula": "Nb23Y10N19O44", "method": "Quenched from the melt with the learned potential PET-MAD, which also gave the vibrations, and relaxed with its cell in r²SCAN (our DFT code). The gap with vibrations is from one snapshot, so its difference from the gap at rest is noisy. A gap is at Γ. It passes over one filled level for every 20 anions, and up to as many empty ones that are spread over fewer than ten atoms. The optical permittivity is from r²SCAN in VASP.", "check_against_measurements": {"summary": "This method failed its check, against internal photoemission from one group on 12 channels and photoemission from seven groups on silicon. Between channels, a change in the insulator's conduction edge over the channel's valence edge was 0.68 eV off (root mean square), where 0.5 was allowed and predicting no change gives 0.70. A change of insulator was 0.69 eV off for electrons, against 0.64, and 0.87 for holes, against 0.92. Without silica, both were about twice as far off as predicting no change. Against internal photoemission, the conduction edges of insulators other than silica lay 0.5 eV too low on silicon, on average, and 0.5 eV too high on germanium. Barriers for holes were 0.7 eV too high on average, and Al₂O₃'s and HfO₂'s on silicon 0.9 to 2.3 eV too high. Nine of the alloy channels weren't compared, SiGe among them. The channel's gap, which the barrier for electrons subtracts, is unchecked, as are the density, the permittivity and the bonds.", "properties": {}}, "caveats": ["By our own rule, a cell is partly crystallised if its cations' strongest Bragg peak is over half a perfect crystal's. Glassy ones have 0.15 to 0.4 of it, and some lie between.", "The hybrid's gaps of these glasses can miss those of real films by about 2 eV either way. Silica's is 9.9 eV against a measured 8.9 (Afanas'ev and Stesmans, 2000)."], "quench_ps": 13.8, "partly_crystallised": false, "gap_ev": {"r2scan": 2.493, "hse06": 3.246, "dielectric_dependent_pbe0": 3.493, "dielectric_dependent_pbe0_with_vibrations": 3.535}, "cations": {"Nb": {"anions_around": 5.435, "median_bond_angstrom": 1.985}, "Y": {"anions_around": 7.5, "median_bond_angstrom": 2.37}}, "largest_force_left_ev_angstrom": 0.233, "structure_from_learned_potential": {"lattice_angstrom": [[11.078, 0.0, 0.0], [0.0, 11.078, 0.0], [0.0, 0.0, 11.078]], "sites_fractional": [["Y", 0.0453, 0.1289, 0.9192], ["Nb", 0.0002, 0.4358, 0.575], ["O", 0.8585, 0.3876, 0.2329], ["Nb", 0.6741, 0.9116, 0.41], ["O", 0.4207, 0.0806, 0.7491], ["N", 0.9309, 0.3087, 0.9649], ["O", 0.6407, 0.0585, 0.5261], ["Nb", 0.176, 0.4059, 0.8119], ["O", 0.794, 0.0182, 0.3097], ["Y", 0.1544, 0.6041, 0.0981], ["N", 0.3504, 0.7437, 0.783], ["O", 0.8787, 0.992, 0.9624], ["Nb", 0.9996, 0.9084, 0.6563], ["O", 0.8453, 0.4606, 0.6198], ["O", 0.3347, 0.4898, 0.7975], ["N", 0.0277, 0.3375, 0.7306], ["O", 0.6953, 0.4141, 0.8818], ["N", 0.5573, 0.8321, 0.3143], ["O", 0.0171, 0.0639, 0.7343], ["O", 0.4222, 0.5464, 0.564], ["Nb", 0.3126, 0.9907, 0.4631], ["O", 0.9077, 0.864, 0.1686], ["Nb", 0.9044, 0.2663, 0.1299], ["O", 0.8084, 0.8019, 0.3865], ["Nb", 0.5835, 0.49, 0.5757], ["O", 0.0111, 0.79, 0.5184], ["Y", 0.9757, 0.927, 0.3593], ["O", 0.5491, 0.0715, 0.3046], ["N", 0.7007, 0.6244, 0.1897], ["O", 0.2984, 0.1239, 0.0937], ["Nb", 0.7763, 0.8858, 0.8626], ["Y", 0.7987, 0.1834, 0.5569], ["Y", 0.5462, 0.9331, 0.6796], ["Nb", 0.416, 0.2405, 0.6767], ["N", 0.326, 0.458, 0.0942], ["N", 0.3862, 0.1471, 0.5089], ["O", 0.1788, 0.9721, 0.5708], ["Nb", 0.1867, 0.1325, 0.2371], ["O", 0.2571, 0.293, 0.6559], ["N", 0.8556, 0.8371, 0.7195], ["O", 0.7853, 0.2417, 0.748], ["Nb", 0.8413, 0.7088, 0.1228], ["Nb", 0.1254, 0.6713, 0.4233], ["Y", 0.6681, 0.4185, 0.2674], ["N", 0.614, 0.7902, 0.8302], ["O", 0.4754, 0.3255, 0.3222], ["N", 0.4525, 0.2812, 0.861], ["Nb", 0.356, 0.1228, 0.9274], ["O", 0.1099, 0.0988, 0.3873], ["O", 0.4566, 0.7569, 0.0992], ["O", 0.1219, 0.5044, 0.93], ["O", 0.5082, 0.1013, 0.0064], ["O", 0.9836, 0.2884, 0.4946], ["Y", 0.8084, 0.6829, 0.5464], ["Nb", 0.3373, 0.4328, 0.2593], ["O", 0.9226, 0.0231, 0.5313], ["N", 0.1491, 0.53, 0.6498], ["N", 0.0283, 0.1364, 0.1489], ["O", 0.2545, 0.7141, 0.5205], ["N", 0.2932, 0.9902, 0.2891], ["O", 0.1051, 0.8169, 0.7609], ["Nb", 0.7003, 0.5947, 0.8571], ["Y", 0.4552, 0.968, 0.1533], ["Nb", 0.2991, 0.6112, 0.666], ["Nb", 0.4742, 0.7503, 0.9123], ["O", 0.87, 0.5486, 0.8349], ["O", 0.5674, 0.3678, 0.0839], ["N", 0.2091, 0.0216, 0.8878], ["O", 0.108, 0.7737, 0.299], ["O", 0.6786, 0.0209, 0.8116], ["N", 0.7591, 0.1769, 0.1027], ["N", 0.5524, 0.3157, 0.6008], ["O", 0.9868, 0.5665, 0.4518], ["O", 0.2129, 0.259, 0.9005], ["N", 0.6593, 0.5899, 0.6884], ["Nb", 0.87, 0.378, 0.8191], ["Nb", 0.4598, 0.4251, 0.9741], ["Nb", 0.548, 0.6894, 0.2262], ["Y", 0.6519, 0.2036, 0.9158], ["N", 0.7933, 0.7279, 0.9605], ["O", 0.6641, 0.9268, 0.0898], ["O", 0.2365, 0.2911, 0.2813], ["O", 0.4699, 0.5518, 0.2911], ["N", 0.5313, 0.5815, 0.9366], ["O", 0.1853, 0.7736, 0.0146], ["Nb", 0.5374, 0.1922, 0.4169], ["Nb", 0.2265, 0.8546, 0.876], ["O", 0.6753, 0.5377, 0.4435], ["Nb", 0.7977, 0.0083, 0.1319], ["O", 0.6624, 0.8227, 0.5563], ["Y", 0.1122, 0.1628, 0.5838], ["O", 0.9668, 0.6041, 0.1309], ["O", 0.2134, 0.5481, 0.3072], ["O", 0.4308, 0.896, 0.5231], ["O", 0.3987, 0.9134, 0.9463], ["O", 0.6962, 0.268, 0.4061]]}, "structure_after_r2scan": {"lattice_angstrom": [[10.811, -0.244, 0.065], [-0.244, 11.176, -0.536], [0.065, -0.536, 11.117]], "sites_fractional": [["Y", 0.0549, 0.1147, 0.947], ["Nb", 0.9704, 0.4432, 0.6176], ["O", 0.8756, 0.4065, 0.2568], ["Nb", 0.6405, 0.9118, 0.4167], ["O", 0.4123, 0.078, 0.7404], ["N", 0.9785, 0.3016, 0.0133], ["O", 0.6299, 0.0692, 0.5028], ["Nb", 0.1814, 0.411, 0.8079], ["O", 0.7837, 0.0279, 0.3202], ["Y", 0.176, 0.6117, 0.0963], ["N", 0.3595, 0.7457, 0.7458], ["O", 0.8751, 0.0041, 0.9633], ["Nb", 0.0032, 0.9186, 0.6551], ["O", 0.7955, 0.3941, 0.5865], ["O", 0.3431, 0.5274, 0.8234], ["N", 0.0213, 0.3374, 0.7512], ["O", 0.8184, 0.5225, 0.9818], ["N", 0.5474, 0.8366, 0.2791], ["O", 0.0348, 0.0686, 0.7483], ["O", 0.4415, 0.5088, 0.574], ["Nb", 0.2974, 0.9929, 0.438], ["O", 0.8859, 0.8581, 0.1688], ["Nb", 0.9197, 0.2684, 0.1671], ["O", 0.7878, 0.8217, 0.3912], ["Nb", 0.6286, 0.4693, 0.5674], ["O", 0.9946, 0.7961, 0.5087], ["Y", 0.9683, 0.9278, 0.3618], ["O", 0.5308, 0.0802, 0.2821], ["N", 0.6988, 0.6278, 0.1827], ["O", 0.2315, 0.1479, 0.0707], ["Nb", 0.7673, 0.895, 0.861], ["Y", 0.7952, 0.1974, 0.5189], ["Y", 0.507, 0.9047, 0.6934], ["Nb", 0.4271, 0.2286, 0.6652], ["N", 0.3379, 0.4463, 0.0944], ["N", 0.3733, 0.1489, 0.4965], ["O", 0.1756, 0.9688, 0.5609], ["Nb", 0.1759, 0.1269, 0.2357], ["O", 0.2742, 0.304, 0.6677], ["N", 0.8474, 0.8532, 0.7123], ["O", 0.7739, 0.293, 0.8484], ["Nb", 0.847, 0.692, 0.1065], ["Nb", 0.113, 0.6628, 0.4205], ["Y", 0.6767, 0.4236, 0.2565], ["N", 0.6142, 0.7698, 0.8317], ["O", 0.47, 0.3355, 0.3154], ["N", 0.4662, 0.2828, 0.8564], ["Nb", 0.3372, 0.1431, 0.9192], ["O", 0.125, 0.0997, 0.3996], ["O", 0.4312, 0.7039, 0.0756], ["O", 0.1043, 0.4988, 0.9368], ["O", 0.467, 0.1086, 0.0198], ["O", 0.9923, 0.2987, 0.5154], ["Y", 0.7984, 0.7074, 0.5374], ["Nb", 0.3302, 0.4317, 0.2588], ["O", 0.9293, 0.0387, 0.5397], ["N", 0.1539, 0.51, 0.6616], ["N", 0.9996, 0.1062, 0.1821], ["O", 0.2475, 0.6821, 0.5187], ["N", 0.2826, 0.9933, 0.2576], ["O", 0.1009, 0.8179, 0.7451], ["Nb", 0.7364, 0.6106, 0.8486], ["Y", 0.4535, 0.9477, 0.1311], ["Nb", 0.3125, 0.5902, 0.6505], ["Nb", 0.4679, 0.7034, 0.8875], ["O", 0.8905, 0.5287, 0.768], ["O", 0.5917, 0.3626, 0.0691], ["N", 0.2257, 0.0058, 0.8799], ["O", 0.1217, 0.7807, 0.3184], ["O", 0.6526, 0.0111, 0.8169], ["N", 0.7666, 0.188, 0.1274], ["N", 0.5678, 0.2927, 0.5902], ["O", 0.9777, 0.5698, 0.4969], ["O", 0.2136, 0.26, 0.8848], ["N", 0.6834, 0.5921, 0.6767], ["Nb", 0.9068, 0.3927, 0.8936], ["Nb", 0.4781, 0.4218, 0.9702], ["Nb", 0.5352, 0.679, 0.2087], ["Y", 0.6471, 0.1784, 0.9521], ["N", 0.8139, 0.7474, 0.9462], ["O", 0.6605, 0.9538, 0.0654], ["O", 0.2222, 0.2948, 0.2814], ["O", 0.4607, 0.565, 0.3029], ["N", 0.5752, 0.5566, 0.9168], ["O", 0.1756, 0.7631, 0.9911], ["Nb", 0.5256, 0.2023, 0.3998], ["Nb", 0.231, 0.8385, 0.8596], ["O", 0.6851, 0.5428, 0.4327], ["Nb", 0.7994, 0.0179, 0.148], ["O", 0.6309, 0.8242, 0.5554], ["Y", 0.1103, 0.1716, 0.5937], ["O", 0.9872, 0.6245, 0.1522], ["O", 0.1968, 0.5465, 0.2983], ["O", 0.4279, 0.9108, 0.4924], ["O", 0.4092, 0.8662, 0.9386], ["O", 0.6913, 0.2743, 0.3801]]}, "run_times": ["r²SCAN and HSE06 on the channel's crystal in our DFT code (8 atoms): 26 s on 16 vCPUs (Intel Xeon).", "melt, quench and vibrations of the glass with PET-MAD, 6 runs (96 atoms): 1,464 to 1,773 s each on 4 vCPUs (AMD EPYC, Intel Xeon).", "r²SCAN relaxation of the glass in our DFT code, 6 runs (96 atoms): 224 to 1,170 s each on 16 vCPUs (AMD EPYC, Intel Xeon).", "levels of the glass in our DFT code, once with HSE06 and twice with dielectric-dependent PBE0, 6 runs (96 atoms): 189 to 603 s each on 16 vCPUs (AMD EPYC, Intel Xeon).", "melt and quench of the insulator on the channel with PET-MAD, 10 runs (218 atoms): 532 to 1,165 s each on 16 vCPUs (AMD EPYC, Intel Xeon).", "r²SCAN relaxation of the stack in our DFT code, 10 runs (218 atoms): 126 to 429 s each on 16 vCPUs (AMD EPYC, Intel Xeon)."]}